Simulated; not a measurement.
{"formula": "AgMg2InTe4", "space_group": "I-42m", "property": "lattice thermal conductivity", "of": {"temperature_K": 600}, "method": {"name": "the phonons' Boltzmann equation with three-phonon, four-phonon and isotope scattering, and wave-like tunnelling between branches, on forces from r²SCAN+rVV10", "program": "The DFT code, phono3py 4.13 and FourPhonon 1.3, with our own scripts for the force constants", "known_error": "In our tests near 300 K, some in PBEsol, crystals that were too anharmonic for this method or had imaginary modes came out at 0.3 to 4 times the measured value."}, "notes": ["The crystal is taken as perfectly ordered, and any mixing of its elements on one kind of site, as in a solid solution, would usually lower the conductivity, and greatly if their masses differ widely.", "Wavevectors q are in the reciprocal axes of the conventional cell.", "The values leave out spin–orbit coupling.", "The remaining notes are on the crystal's structure and ground state.", "r²SCAN+rVV10 puts Cu's and Ag's filled d levels too high, so such a compound's gap is typically 0.6 to 1.1 eV too narrow, and can close.", "With spin–orbit coupling a gap in r²SCAN+rVV10 is usually too narrow, so it needn't be nearer the real one than the gap without."], "caution": "Some of these results are doubtful; see the notes after them.", "values": {"conductivity_W_per_m_K": null}, "structure": {"cell": {"a": 6.484, "c": 12.718}, "sites": [["Ag", "2a", 0, 0, 0], ["Mg", "4d", 0, 0.5, 0.25], ["In", "2b", 0, 0, 0.5], ["Te", "8i", 0.2496, 0.2496, 0.1259]], "relaxed_in": "r²SCAN+rVV10", "starting_structure": "a calculated one from the Alexandria database"}, "ground_state": {"method": "r²SCAN+rVV10", "program": "dft", "energy_above_hull_meV_per_atom": 9, "magnetic_order": "none"}, "notes_on_the_results": {"notes": ["The conductivity isn't settled, since in displacements as large as thermal motion's at 600 K the cubic forces are 32.7% of the harmonic ones, and we trust force constants of the lattice at rest only up to 30%. Its phonons' widths are on average 4.9% of their frequencies. The fitted force constants give no imaginary phonon.", "The solution itself came to 1.05 W/(m K), as a mean over directions. That and the figures below may be far off, and count as no values. In our tests, crystals that were too anharmonic mostly came out at 0.4 to 0.9 times their measured conductivities, but CuI at 4 times. The force constants were fitted to the forces in 140 randomly displaced supercells, with Born charges found by perturbation theory with r²SCAN.", "By direction, the solution came to 1.06 W/(m K) in the plane of a and b, and 1.01 along c.", "The heat capacity is 1.23 MJ/(m³ K). In displacements as large as classical thermal motion's, the cubic forces are 33% of the harmonic ones. The strongest bonds set that figure, which says little of a loosely held atom. Over all the modes, most of which carry little heat, the phonons' widths are on average 4.9% of their frequencies, and would be 1.8% without four-phonon scattering. Four-phonon collisions make 40% of the scattering of those that carry the heat.", "Half of the heat is carried by phonons below 22 cm⁻¹, and nine tenths below 66, in a spectrum that reaches 280 and whose widest gap runs from 176 to 234. Half is carried by free paths of over 33 nm, in modes that hold 0.62% of the heat capacity. Half is carried by phonons that are faster than 1.6 km/s, and half by those that live longer than 17 ps. These medians follow whichever modes still carry the heat, so more scattering can raise them.", "By frequency, in steps of 10 cm⁻¹ from zero, the shares of the heat are 17, 31, 23, 6, 5, 6, 4, 2 and 2%, with 4% above 90. By branch, counted from the lowest at each wavevector, the first 6 carry 31, 30, 13, 1, 3 and 2%, and the other 18 together 20%.", "These are the 8 modes with the largest shares of the heat on this mesh of 1,210 wavevectors, each with its number of equivalent wavevectors, its frequency, speed and lifetime, and their joint share: branch 1 at q = (1/11, 0, 0), ×4, 8 cm⁻¹, 1.7 km/s, 170 ps, 4.8%; branch 2 at q = (1/11, 0, 0), ×4, 9 cm⁻¹, 1.8 km/s, 140 ps, 4.3%; branch 3 at q = (1/11, 0, 0), ×4, 15 cm⁻¹, 3.2 km/s, 38 ps, 3.7%; branch 2 at q = (1/11, 0, 1/5), ×8, 14 cm⁻¹, 1.9 km/s, 58 ps, 3.6%; branch 3 at q = (1/11, 0, 1/5), ×8, 24 cm⁻¹, 3.2 km/s, 15 ps, 2.6%; branch 1 at q = (1/11, 0, 1/5), ×8, 9 cm⁻¹, 1.2 km/s, 97 ps, 2.6%; branch 3 at q = (0, 0, 1/5), ×2, 17 cm⁻¹, 3.2 km/s, 45 ps, 2.5%; branch 2 at q = (1/11, 1/11, 0), ×4, 14 cm⁻¹, 1.9 km/s, 73 ps, 2.3%. The modes nearest Γ also stand for the longer waves that the mesh misses, so their shares, and those of the lowest frequencies, depend on the mesh. The four-phonon rates are sampled at random, so the lifetime and share of a mode that is scattered mostly that way can be far off.", "It would be 83% higher without four-phonon scattering, the same with one isotope of each element, and 1% lower by relaxation times, which treat every collision as resisting the flow. The rise without four-phonon scattering is more than those collisions' share suggests, partly since it rests on modes with little other scattering, which are sampled coarsely. Tunnelling between modes gives 11% of it, or 0.11 W/(m K), which is left out of the shares of the heat above. Our own correction for the longest sound waves, which phono3py's mesh samples poorly, gives 13% of the conductivity. In grains of 100 nm, whose walls scatter every phonon, it is 0.74 W/(m K), or 70% as much. Of the heat in those grains, tunnelling aside, half is carried below 27 cm⁻¹ and nine tenths below 78, and the lowest three branches carry 63%. With the bulk crystal's tunnelling, the conductivity within such a grain is 0.77 W/(m K) along a, 0.77 along b and 0.69 along c. Tunnelling isn't calculated again for the mean values without four-phonon scattering, with one isotope of each element and in grains, but is held at 0.11 W/(m K).", "By the fitted force constants, the lowest optical mode at Γ is 37 cm⁻¹, moving the atoms mostly perpendicular to c, with 58% of its kinetic energy on Te and 32% on Ag; and the lowest mode of the waves that double the cell, at q = (1/2, 1/2, 0), is 27 cm⁻¹, moving the atoms mostly perpendicular to c, with 46% of its kinetic energy on Te, 36% on Ag and 17% on In. Under 40 cm⁻¹ the fit can be off by tens of cm⁻¹, and can hide a weak instability.", "At 600 K its phonons are strongly damped. Heat then also shifts their frequencies, which is left out, and can change the value by a third or more.", "A separate calculation of its harmonic spectrum, by frozen waves, found no imaginary mode at its own wavevectors."]}, "run_times": {"this_property": ["Drawing of randomly displaced supercells: 1 s on 4 vCPUs (AMD EPYC).", "r²SCAN+rVV10 single point, 128 runs: from 8 s (24 atoms, 12 k-points) to 37 s (40 atoms, 16 k-points) on 16 vCPUs, summing to 31 min.", "r²SCAN+rVV10 single point, 16 runs (24 atoms, 9 k-points): 12 to 30 s each on 4 vCPUs (AMD EPYC), summing to 6.6 min.", "r²SCAN DFPT permittivity and Born charges with their ground state (8 atoms, 75 k-points, 7×7×7 k-mesh for the density and further k-points of its own for the field's response): 47 s on 16 vCPUs (AMD EPYC).", "phono3py and FourPhonon, phonon Boltzmann transport with three-phonon scattering and randomly sampled four-phonon processes, after a fit of force constants to given forces (8 atoms, 1,210 three-phonon q-points): 2.4 min on 16 vCPUs (Intel Xeon).", "Together these used 9.4 vCPU-hours."]}}